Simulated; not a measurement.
{"formula": "NbNiPt14", "space_group": "P4/mmm", "property": "orbital make-up of the electronic states", "method": {"name": "r²SCAN, with Löwdin's projections of the states", "program": "our DFT code", "known_error": "In our tests on 61 crystals, our DFT code and VASP agreed within 0.05 eV on a centre and 1 point on a share nine times in ten, but another choice of orbitals often changes a share by 10 to 60% of itself, and typically moves a centre by 0.1 eV, or by 0.3 for an early metal's d and 0.7 for a metal's p."}, "notes": ["Our DFT code projects the states on free atoms' orbitals, made orthogonal by Löwdin's method, and our own script averages over energy, so counts and shares are approximate.", "A shell's centre is the mean energy of the middle 80% of its filled states, over all its element's atoms, and its marks are the means around their 10% and 90% points. Its count includes its share of the bonds, so a formally empty shell has one too.", "Energies are from the Fermi level, and states are counted down to −12 eV, or −17 for Nb 4d. A shell may have gaps between its marks, so its centre is a mean and needn't be a level. Weight in a distant band can pull a mark far out, and the centre too.", "Densities of states are of both spins, and are converged to about 5%, except beside narrow peaks and in dips. Those at the Fermi level are averaged over about 0.1 eV, so beside a steep edge they take in its tail.", "The rest of the states lies in shells that aren't named, such as most elements' outer s, or in no orbital, as between the atoms. Most metals' empty p shells aren't projected on, so their neighbours' counts and shares take in part of that weight.", "These states are calculated without spin–orbit coupling, which would split Pt 5d.", "The remaining notes are on the crystal's structure and ground state.", "r²SCAN can give a metal moments that are too large, or that the real one lacks, and can choose the wrong order."], "structure": {"cell": {"a": 5.547, "c": 7.88}, "sites": [["Nb", "1a", 0, 0, 0], ["Ni", "1c", 0.5, 0.5, 0], ["Pt", "1b", 0, 0, 0.5], ["Pt", "1d", 0.5, 0.5, 0.5], ["Pt", "2e", 0, 0.5, 0.5], ["Pt", "2f", 0, 0.5, 0], ["Pt", "8r", 0.2512, 0.2512, 0.2418]], "relaxed_in": "r²SCAN", "starting_structure": "a calculated one from the Alexandria database"}, "values": {"filled_shells": {"Nb 4d": {"electrons_per_atom": 4.0, "centre_eV": -3.89, "lower_mark_eV": -6.7, "upper_mark_eV": -0.9}, "Ni 3d": {"electrons_per_atom": 8.7, "centre_eV": -2.08, "lower_mark_eV": -4.2, "upper_mark_eV": -0.5}, "Pt 5d": {"electrons_per_atom": 8.9, "centre_eV": -3.49, "lower_mark_eV": -6.1, "upper_mark_eV": -0.8}}, "states_at_the_fermi_level_per_eV_per_atom": 1.12, "mean_states_per_eV_per_atom_in_ranges_from_the_fermi_level": {"−1.5 to 0 eV": 1.21, "−0.3 to 0 eV": 1.26, "0 to 0.3 eV": 0.91, "0 to 1.5 eV": 0.57}, "shares_at_the_fermi_level_percent": {"Pt 5d": 85, "Ni 3d": 6, "Nb 4d": 2, "the rest": 7}, "states_at_the_fermi_level_per_eV_per_atom_of_its_element": {"Nb 4d": 0.43, "Ni 3d": 1.1, "Pt 5d": 1.09}}, "ground_state": {"method": "r²SCAN", "program": "our DFT code", "energy_above_hull_meV_per_atom": 37, "magnetic_order": "antiferromagnetic"}, "notes_on_the_results": {"notes": ["Within 1.5 eV of the Fermi level the density of states, per eV and atom and averaged over about 0.1 eV, is highest (1.33) at the lower end of that range. Within 1.5 eV of the Fermi level it is lowest (0.30) at +1.00 eV."]}, "run_times": {"this_property": ["Our DFT code, r²SCAN single point with density of states (32 atoms, 147 k-points, 720-point k-mesh for the density of states, spin-polarised): 2.8 min on 16 vCPUs (Intel Xeon)."]}}